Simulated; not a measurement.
{"material": "amorphous SiO₂/largely crystalline HfO₂ with an oxide layer of 50% Li and 50% Lu", "family": "dipole layers between amorphous silica and largely crystalline hafnia", "design": {"dopant": "Li", "codopant": "Lu", "share": 50}, "added_cations_1e14_per_cm2": {"Li": 3.63, "Lu": 3.63}, "method": "Learned potentials made this structure. NEP89 quenched the two films, and PET-MAD relaxed them, and then, with every mass set to 25 u, melted the middle of the stack at 5000 K, held it at 3200 K for 4.5 ps, cooled it to 1400 K in 9 ps and then to 100 K, and relaxed it. r²SCAN at 500 eV (PAW, Γ point, dipole correction) then relaxed it for up to 12 steps, towards 0.12 eV/Å. Atoms tagged 0 stayed where the potentials put them, and those tagged 2 moved as one body. The undoped stacks' and crystalline oxides' values were calculated beforehand in the DFT code, with the same PAW files. A threshold shift is the vacuum step of a blank, which is the same stack with a layer of HfO₂, less this stack's.", "check_against_measurements": "This method missed its check: for six elements, differences between mean shifts were 0.32 V off, where 0.25 was allowed and predicting no change gives 0.44. That supports a large change's direction, and not its size. The other quantities are unchecked. No measured shift was compared for Li. No measured shift was compared for Lu.", "limits": "There is no silicon channel, gate metal or fixed charge, and the layer was put at the interface by hand. The potentials have no explicit long-range electrostatics. PET-MAD's energies favour large dipoles more than r²SCAN's do, so it probably exaggerates differences between layers. The slab's free faces can set its gap. The melt's height is fixed by an assumed volume for each oxide, which the added thickness mostly repeats.", "note": "This is one small glass. Its step scatters from glass to glass by 0.6 to 1.2 V, depending on the layer, so only the mean of many is a prediction. A state's shares are as the DFT code divides it among the atoms, and another division would give other shares.", "zero_of_the_shifts": "The blank only adds HfO₂ to HfO₂, which should shift nothing, yet its vacuum step lies 0.26 ± 0.05 V from that of the stack with no layer, for an unknown cause. So the zero of these shifts is unsure by about that much, and those from the blank were mostly more negative than the measured ones.", "threshold_shift_of_all_cells_V": {"mean": -0.632, "standard_error": 0.084, "cells": 128, "mean_from_the_stack_with_no_layer": -0.367}, "r2SCAN": {"vacuum_step_hafnia_less_silica_eV": -1.206, "slab_gap_eV": 3.659, "highest_filled_state_shares": {"Si": 0.05, "O": 0.94, "Hf": 0.0, "Lu": 0.0, "Li": 0.02}, "lowest_empty_state_shares": {"Si": 0.0, "O": 0.4, "Hf": 0.59, "Lu": 0.0, "Li": 0.0}, "threshold_shift_V": 0.585, "largest_force_left_eV_per_angstrom": 0.107, "dopants": {"Li": {"effective_coordination_number": 2.45, "oxygen_bond_angstrom": 1.902, "share_of_its_oxygens_on_Si": 0.67, "share_of_its_oxygens_on_Hf": 0.44}, "Lu": {"effective_coordination_number": 5.56, "oxygen_bond_angstrom": 2.212, "share_of_its_oxygens_on_Si": 0.45, "share_of_its_oxygens_on_Hf": 0.7}}, "Si_O_Si_bridges": 39, "oxygens_on_one_Si": 18, "O_O_bonds": 0}, "structure_from_the_learned_potentials": {"cell_angstrom": [10.5, 10.5, 28.0], "elements": "Si O O Si Si O O O O Si O O O Si O Si O Si O O O O Si O Si Si Si Si O O Si O O O Si Si Si Si O O O O Si O O O Si O O O O O O O O Si O O O O O O O O O Si O Si O Si O Si O O O Hf O O Hf O Hf Hf Hf O O Hf Hf O Hf O O O Hf O Hf O O O O O Hf Hf O O Hf O Hf O O O O O O Hf Hf O O Hf O O O O O Hf O Hf O O O Hf O Hf O O O Hf Hf O O Hf O O O O Lu Lu Li Li Li O O O Lu O O O Li O Lu O", "tags": "0111101011101010110111000111001100110100100001010011111111011110001000012122112121212112222112111121222122111121111221221211222222122112121121211111111111111111", "positions_angstrom": [[6.169, 8.598, 8.4], [5.53, 3.36, 15.515], [10.045, 3.174, 9.534], [9.755, 9.942, 10.993], [6.77, 3.46, 14.507], [3.147, 6.063, 6.641], [2.62, 5.896, 15.644], [7.966, 6.501, 5.897], [5.538, 8.073, 9.835], [6.236, 7.206, 11.05], [9.4, 7.508, 14.624], [3.481, 0.656, 8.06], [7.848, 4.635, 14.899], [1.668, 5.991, 7.331], [6.189, 7.94, 12.527], [1.436, 3.488, 6.032], [3.287, 9.364, 12.25], [4.001, 6.387, 14.835], [7.749, 8.847, 8.591], [1.257, 8.113, 13.65], [4.164, 3.516, 11.587], [1.631, 7.46, 11.197], [9.06, 3.06, 6.377], [9.16, 4.525, 7.022], [2.323, 1.757, 8.248], [9.293, 4.193, 10.57], [0.898, 1.667, 15.496], [1.292, 6.187, 10.276], [2.502, 4.258, 5.018], [5.231, 5.897, 5.241], [8.663, 7.746, 9.368], [10.276, 5.592, 10.431], [0.892, 1.212, 8.77], [1.892, 6.64, 8.81], [7.263, 0.618, 15.399], [0.384, 3.413, 13.05], [6.396, 6.218, 6.384], [1.842, 8.682, 12.203], [6.425, 4.864, 7.322], [9.197, 1.808, 7.411], [5.481, 5.785, 11.262], [5.918, 7.503, 7.24], [6.14, 3.351, 6.745], [2.119, 2.193, 6.696], [5.834, 2.175, 7.814], [2.761, 2.747, 9.507], [3.899, 4.96, 5.668], [5.97, 10.097, 15.283], [10.445, 3.09, 5.437], [4.702, 3.563, 5.996], [4.08, 5.462, 13.476], [1.654, 2.916, 12.101], [2.308, 5.042, 10.746], [7.76, 4.144, 10.286], [5.332, 1.211, 10.017], [2.662, 3.505, 10.947], [6.24, 3.912, 13.025], [9.264, 0.665, 10.004], [7.493, 2.953, 5.862], [3.885, 7.948, 14.544], [7.774, 7.049, 10.54], [9.837, 8.594, 10.089], [9.617, 3.61, 12.089], [9.209, 6.753, 8.228], [0.376, 6.528, 6.41], [5.028, 0.92, 8.479], [0.721, 9.883, 11.83], [9.854, 1.72, 8.893], [5.696, 10.062, 7.979], [9.309, 6.097, 6.78], [1.32, 4.409, 7.391], [4.993, 4.697, 12.368], [7.344, 10.147, 21.164], [5.61, 0.955, 19.054], [2.09, 2.411, 22.929], [5.595, 3.783, 21.454], [9.209, 6.268, 19.108], [8.765, 9.98, 12.263], [3.846, 6.366, 22.557], [2.045, 8.714, 19.304], [2.094, 3.781, 21.456], [5.51, 10.055, 17.575], [9.094, 9.033, 21.457], [5.607, 8.796, 19.318], [5.597, 5.221, 22.98], [7.3, 2.175, 18.888], [1.988, 4.565, 17.286], [7.343, 7.621, 20.972], [0.346, 6.368, 22.557], [0.341, 7.62, 20.972], [9.094, 7.662, 22.93], [5.49, 6.34, 18.718], [0.394, 7.484, 18.774], [5.596, 10.471, 22.98], [0.64, 6.497, 14.823], [2.031, 3.533, 19.261], [2.012, 2.764, 15.896], [9.095, 3.514, 19.392], [2.091, 7.661, 22.932], [0.095, 1.156, 16.915], [2.093, 9.032, 21.458], [7.346, 6.368, 22.556], [3.839, 7.62, 20.973], [5.54, 0.435, 12.716], [0.344, 1.118, 22.554], [0.344, 10.146, 21.166], [0.344, 2.163, 18.866], [0.626, 4.85, 13.806], [3.988, 0.914, 17.136], [0.174, 6.037, 16.784], [0.34, 2.369, 20.97], [8.669, 10.268, 15.39], [7.55, 3.531, 17.442], [9.087, 4.806, 17.744], [7.319, 7.423, 18.836], [9.094, 10.471, 22.98], [3.838, 2.369, 20.971], [4.987, 9.282, 13.424], [0.346, 4.897, 21.167], [2.095, 10.47, 22.981], [2.194, 6.262, 18.501], [5.592, 2.413, 22.926], [0.206, 3.636, 17.464], [3.833, 7.486, 18.897], [2.097, 5.22, 22.982], [3.845, 1.119, 22.555], [9.091, 2.413, 22.926], [3.844, 4.896, 21.167], [5.592, 7.662, 22.928], [9.094, 3.783, 21.454], [3.811, 3.756, 17.479], [7.345, 1.119, 22.553], [3.844, 10.145, 21.167], [2.037, 1.021, 18.864], [3.901, 8.763, 17.35], [5.594, 9.033, 21.456], [3.841, 2.195, 18.828], [7.34, 2.372, 20.97], [5.633, 3.464, 19.304], [9.077, 10.04, 17.545], [9.095, 5.221, 22.98], [9.122, 8.775, 19.259], [7.345, 4.898, 21.164], [7.424, 1.933, 14.482], [7.469, 6.645, 15.124], [5.746, 4.678, 17.271], [7.05, 0.565, 11.718], [3.921, 2.482, 15.836], [6.29, 3.036, 10.028], [7.339, 8.848, 17.394], [9.072, 0.97, 18.963], [0.254, 8.863, 17.259], [10.091, 9.587, 13.963], [1.378, 0.157, 15.078], [5.38, 6.19, 15.668], [7.219, 0.908, 17.048], [4.317, 0.803, 11.438], [0.076, 2.25, 14.183], [2.155, 10.093, 17.263], [7.624, 6.181, 17.16]]}, "structure_after_r2SCAN": {"cell_angstrom": [10.5, 10.5, 28.0], "elements": "Si O O Si Si O O O O Si O O O Si O Si O Si O O O O Si O Si Si Si Si O O Si O O O Si Si Si Si O O O O Si O O O Si O O O O O O O O Si O O O O O O O O O Si O Si O Si O Si O O O Hf O O Hf O Hf Hf Hf O O Hf Hf O Hf O O O Hf O Hf O O O O O Hf Hf O O Hf O Hf O O O O O O Hf Hf O O Hf O O O O O Hf O Hf O O O Hf O Hf O O O Hf Hf O O Hf O O O O Lu Lu Li Li Li O O O Lu O O O Li O Lu O", "tags": "0111101011101010110111000111001100110100100001010011111111011110001000012122112121212112222112111121222122111121111221221211222222122112121121211111111111111111", "positions_angstrom": [[6.169, 8.598, 8.4], [5.51, 3.38, 15.247], [10.068, 3.183, 9.504], [9.752, 9.942, 10.922], [6.766, 3.475, 14.262], [3.147, 6.063, 6.641], [2.579, 5.957, 15.41], [7.966, 6.501, 5.897], [5.551, 8.094, 9.844], [6.245, 7.151, 10.996], [9.364, 7.533, 14.375], [3.481, 0.656, 8.06], [7.835, 4.659, 14.635], [1.668, 5.991, 7.331], [6.215, 7.795, 12.527], [1.436, 3.488, 6.032], [3.297, 9.481, 12.112], [3.952, 6.427, 14.599], [7.749, 8.847, 8.591], [1.282, 8.194, 13.559], [4.093, 3.453, 11.528], [1.655, 7.501, 11.158], [9.06, 3.06, 6.377], [9.16, 4.525, 7.022], [2.323, 1.757, 8.248], [9.266, 4.24, 10.46], [0.852, 1.715, 15.278], [1.295, 6.212, 10.268], [2.502, 4.258, 5.018], [5.231, 5.897, 5.241], [8.668, 7.747, 9.351], [10.281, 5.617, 10.401], [0.892, 1.212, 8.77], [1.892, 6.64, 8.81], [7.214, 0.662, 15.151], [0.277, 3.443, 12.912], [6.396, 6.218, 6.384], [1.867, 8.761, 12.115], [6.425, 4.864, 7.322], [9.197, 1.808, 7.411], [5.434, 5.752, 11.08], [5.918, 7.503, 7.24], [6.14, 3.351, 6.745], [2.119, 2.193, 6.696], [5.834, 2.175, 7.814], [2.748, 2.792, 9.444], [3.899, 4.96, 5.668], [5.918, 10.133, 15.068], [10.445, 3.09, 5.437], [4.702, 3.563, 5.996], [4.025, 5.457, 13.279], [1.538, 2.91, 11.977], [2.309, 5.07, 10.75], [7.755, 4.213, 10.077], [5.373, 1.239, 9.999], [2.594, 3.515, 10.888], [6.24, 3.927, 12.781], [9.225, 0.674, 9.971], [7.493, 2.953, 5.862], [3.842, 7.979, 14.289], [7.796, 7.041, 10.532], [9.862, 8.599, 10.024], [9.488, 3.65, 11.988], [9.209, 6.753, 8.228], [0.376, 6.528, 6.41], [5.028, 0.92, 8.479], [0.722, 9.934, 11.73], [9.854, 1.72, 8.893], [5.696, 10.062, 7.979], [9.309, 6.097, 6.78], [1.32, 4.409, 7.391], [4.942, 4.678, 12.199], [7.298, 10.203, 20.859], [5.559, 1.022, 18.785], [2.045, 2.467, 22.625], [5.549, 3.839, 21.15], [9.151, 6.332, 18.821], [8.74, 9.95, 12.164], [3.8, 6.422, 22.252], [1.995, 8.781, 18.992], [2.048, 3.837, 21.152], [5.461, 10.114, 17.316], [9.048, 9.089, 21.152], [5.546, 8.854, 19.032], [5.551, 5.277, 22.676], [7.254, 2.244, 18.593], [1.954, 4.61, 17.023], [7.297, 7.677, 20.668], [0.3, 6.424, 22.252], [0.295, 7.676, 20.668], [9.048, 7.718, 22.625], [5.456, 6.403, 18.419], [0.353, 7.535, 18.464], [5.55, 10.527, 22.675], [0.6, 6.546, 14.61], [1.978, 3.604, 18.962], [1.974, 2.808, 15.646], [9.053, 3.589, 19.088], [2.045, 7.717, 22.627], [0.029, 1.213, 16.669], [2.047, 9.088, 21.154], [7.3, 6.424, 22.251], [3.793, 7.676, 20.669], [5.654, 0.404, 12.544], [0.298, 1.174, 22.25], [0.298, 10.202, 20.862], [0.279, 2.238, 18.572], [0.572, 4.873, 13.645], [3.941, 0.975, 16.854], [0.15, 6.132, 16.555], [0.294, 2.426, 20.666], [8.6, 10.298, 15.169], [7.514, 3.602, 17.153], [9.04, 4.888, 17.441], [7.275, 7.479, 18.527], [9.048, 10.527, 22.676], [3.792, 2.426, 20.666], [5.014, 9.295, 13.251], [0.3, 4.953, 20.862], [2.049, 10.526, 22.676], [2.161, 6.322, 18.229], [5.546, 2.469, 22.621], [0.153, 3.708, 17.158], [3.791, 7.536, 18.6], [2.051, 5.276, 22.677], [3.799, 1.175, 22.25], [9.045, 2.469, 22.621], [3.798, 4.952, 20.862], [5.546, 7.718, 22.624], [9.048, 3.84, 21.15], [3.774, 3.811, 17.188], [7.299, 1.175, 22.248], [3.798, 10.202, 20.862], [1.984, 1.106, 18.579], [3.867, 8.812, 17.058], [5.548, 9.09, 21.151], [3.796, 2.248, 18.531], [7.294, 2.428, 20.665], [5.59, 3.534, 19.004], [9.031, 10.104, 17.302], [9.049, 5.277, 22.676], [9.096, 8.835, 18.969], [7.299, 4.954, 20.86], [7.414, 1.958, 14.223], [7.406, 6.67, 14.731], [5.711, 4.728, 16.991], [7.085, 0.607, 11.465], [3.881, 2.524, 15.571], [6.319, 3.059, 9.891], [7.289, 8.944, 17.153], [9.012, 1.039, 18.707], [0.198, 8.922, 16.944], [10.074, 9.596, 13.841], [1.362, 0.22, 14.862], [5.336, 6.231, 15.411], [7.158, 0.989, 16.782], [4.339, 0.948, 11.433], [-0.043, 2.28, 14.024], [2.124, 10.14, 17.018], [7.592, 6.276, 16.829]]}, "run_times": ["melt and quench of 2 cells with the learned potential PET-MAD, 64 runs (160 atoms): 1,886 to 5,383 s each on 4 vCPUs (AMD EPYC, Intel Xeon).", "r²SCAN relaxation, 128 runs (160 atoms): 102 to 1,441 s each on 16 vCPUs (AMD EPYC, Intel Xeon).", "HSE06 single point, 4 runs (160 atoms): 375 to 519 s each on 16 vCPUs (AMD EPYC)."]}